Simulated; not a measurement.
{"formula": "HfSi", "space_group": "Pnma", "property": "core-level shift in X-ray photoemission", "of": {"line": "Hf 4f", "reference": "hafnium, in space group 194"}, "method": {"name": "r²SCAN without spin–orbit coupling, with a core electron lifted to the Fermi level on one atom in a supercell of 32 atoms, and the valence electrons relaxed (ΔSCF). Our own script subtracts the reference crystal's result", "program": "VASP 6.6.1", "known_error": "In our tests on 43 lines of metals it missed the measured shifts by 0.3 eV on average, and Pd's and Pt's in intermetallics were about 0.6 too high."}, "notes": ["A positive shift is a higher binding energy than the reference's. The initial-state part is from the level's depth in the ground state, and the screening part is positive where the hole is screened less well than in the reference. Satellites, vibrations and surfaces are left out.", "The level's depth is from the crystal's own cell, and the screening part from two runs of the supercell with the same settings, with the hole and without. There the hole's atom is a species of its own, and the others may have softer PAW files.", "The reference was calculated at its measured structure."], "caution": "The crystal's structure or ground state is in some doubt; see the notes after the results.", "structure": {"cell": {"a": 6.868, "b": 3.772, "c": 5.226}, "sites": [["Hf", "4c", 0.1755, 0.25, 0.1257], ["Si", "4c", 0.043, 0.25, 0.6392]], "relaxed_in": "r²SCAN", "starting_structure": "a measured one from the Crystallography Open Database"}, "values": {"binding_energy_from_the_fermi_level_eV": 14.33, "binding_energy_shift_eV": 0.13, "initial_state_part_eV": -0.07, "screening_part_eV": 0.2, "counted_from": "the Fermi level", "reference_counted_from": "the Fermi level"}, "ground_state": {"method": "r²SCAN", "program": "our DFT code", "energy_above_hull_meV_per_atom": 0, "magnetic_order": "none"}, "notes_on_the_results": {"notes": ["The remaining notes are on the crystal's structure and ground state.", "Learned potentials relaxed some other structures of this formula and put them higher, and DFT didn't calculate them, so one may still be lower."]}, "run_times": {"this_property": ["VASP, r²SCAN ground state with its core levels, 2 runs: 29 s (2 atoms, 5,733 k-points) and 60 s (8 atoms, 630 k-points) on 16 vCPUs (AMD EPYC).", "VASP, r²SCAN ΔSCF core-level binding energy from a ground state and a core-hole run, 2 runs: 4.5 min (32 atoms, 45 k-points) and 8.0 min (36 atoms, 48 k-points) on 16 vCPUs (AMD EPYC).", "Together these used 3.7 vCPU-hours.", "Its runs, timed or not, include those on its reference."]}}